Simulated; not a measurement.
{"formula": "Bi2Te3", "space_group": "R-3m", "property": "the elastic constants, and the bulk, shear and Young's moduli", "method": {"name": "small strains, starting from the crystal as relaxed in r²SCAN", "program": "VASP 6.6.1", "run_in": "r²SCAN", "as_run": ["VASP strained the relaxed crystal, in r²SCAN."], "by_quantity": ["bulk modulus: r²SCAN, Hill's mean"], "in_general": "The cell is strained slightly along each independent direction, its atoms are relaxed, and the elastic constants are read from the stresses, in the ground state's own method and magnetic order. The moduli are Hill's means for a dense polycrystal at 0 K. They say how a perfect crystal gives at first, and nothing of when it yields or breaks. Our DFT code, VASP or ABINIT gives the forces and stresses, and our own scripts fit the constants to them. Outside our DFT code they also relax the atoms, and they correct VASP's stress for its cutoff."}, "notes": ["VASP strained the relaxed crystal, in r²SCAN."], "caution": "Some of these results are doubtful; see the notes after them.", "values": {"bulk_modulus_in_GPa": 18, "shear_modulus_in_GPa": 11, "Young's_modulus_in_GPa": 28}, "structure": {"cell": {"a": 4.415, "c": 32.854}, "sites": [["Bi", "6c", 0, 0, 0.3959], ["Te", "3a", 0, 0, 0], ["Te", "6c", 0, 0, 0.2188]], "relaxed_in": "r²SCAN", "starting_structure": "a measured one from the Crystallography Open Database"}, "notes_on_the_results": {"notes": ["Elastic constants in GPa (atoms relaxed under strains of about 1%, x along a and y in the plane of a and b): C₁₁ = 60.1, C₁₂ = 16.5, C₁₃ = 8.2, C₃₃ = 13.9, C₄₄ = 7.1, C₁₄ = −3.7.", "A polycrystal, by Hill's mean: bulk modulus 17.6 GPa, shear modulus 11.5 GPa, Young's modulus 28.3 GPa, Poisson's ratio 0.23. The crystal is so anisotropic that the mean is only a rough guide, since Reuss's and Voigt's bounds put the bulk modulus between 13.0 and 22.2 GPa and the shear modulus between 9.0 and 13.9 GPa."]}, "run_times": {"this_calculation": ["The learned potential PET-OMat, finite-difference Hessian to precondition DFT's relaxation, 5 runs (5 atoms): 8 to 10 s each on 4 vCPUs (AMD EPYC), summing to 46 s.", "VASP, r²SCAN relaxation in a fixed cell for the elastic constants, 5 runs (5 atoms, 392 k-points): from 2.3 min (3 steps) to 7.5 min (5 steps) on 16 vCPUs (AMD EPYC), summing to 22 min.", "VASP, r²SCAN single point for the elastic constants (5 atoms, 392 k-points): 98 s on 4 vCPUs (AMD EPYC).", "Together these used 6.0 vCPU-hours."]}}